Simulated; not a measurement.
{"formula": "Ba6RhPd2", "space_group": "Pnnm", "property": "electric field gradients and quadrupole couplings", "method": {"name": "r²SCAN", "program": "our DFT code", "known_error": "In our tests on 74 crystals, none a known magnet or with a U, 83 quadrupole couplings lay typically 10% from the measured ones, but small ones can be far off, and in four salts with nearly degenerate d orbitals Fe's Mössbauer splittings were mostly 1.6 to 3 times too large."}, "notes": ["The gradients are for atoms at rest. Vzz is the tensor's principal value of largest size. A coupling is the size of eQVzz/h, for the isotope's tabulated quadrupole moment Q (Stone, IAEA, INDC(NDS)-0833, 2021). A site's number counts its element's sites in the structure's order.", "The gradient at Pd is what is left of large parts that cancel. In our repeats of gradients over 0.3 × 10²¹ V/m² that passed our other checks, our DFT code's and VASP's sizes differed by over a quarter at 3 of 36 sites of Pd and 12 of 55 of Pt.", "The gradients are those of the magnetic state, whose order, uneven filling of the orbitals or slight distortion can give a site a gradient or an asymmetry that the structure's symmetry forbids. Where it makes a site's atoms differ, the largest is given. An NQR line leaves out the hyperfine field of that order, which would split it."], "caution": "Some of these results are doubtful; see the notes after them.", "structure": {"cell": {"a": 7.543, "b": 7.875, "c": 13.364}, "sites": [["Ba", "4g", 0.216, 0.3234, 0], ["Ba", "8h", 0.235, 0.8356, 0.1624], ["Rh", "2a", 0, 0, 0], ["Pd", "4f", 0, 0.5, 0.1789]], "relaxed_in": "r²SCAN", "starting_structure": "a calculated one from the Alexandria database"}, "values": {"sites": {"Ba1": {"Vzz_1e21_V_per_m2": 0.87, "asymmetry": 0.36, "Vzz_axis": "at 83° to its shortest bond (to Rh)", "isotope": "137Ba", "quadrupole_coupling_size_MHz": 4.97, "highest_NQR_line_MHz": 2.54}, "Ba2": {"Vzz_1e21_V_per_m2": 5.65, "asymmetry": 0.92, "Vzz_axis": "at 88° to its shortest bond (to Rh)", "isotope": "137Ba", "quadrupole_coupling_size_MHz": 32.2, "highest_NQR_line_MHz": 18.2}, "Rh": {"Vzz_1e21_V_per_m2": 1.69, "asymmetry": 0.18}, "Pd": {"Vzz_1e21_V_per_m2": -0.71, "asymmetry": 0.05, "isotope": "105Pd", "quadrupole_coupling_size_MHz": 11.3, "highest_NQR_line_MHz": 3.39}}}, "ground_state": {"method": "r²SCAN", "program": "our DFT code", "energy_above_hull_meV_per_atom": 11, "magnetic_order": "ferromagnetic", "kind_of_order_is_decided_in_this_method": false}, "notes_on_the_results": {"notes": ["At Rh and Pd, a coarser mesh of k-points may change the gradient by up to a quarter, or by 0.04 × 10²¹ V/m² where it is small.", "Where the asymmetry is near 1, Vzz's sign and axis say little.", "The remaining notes are on the crystal's structure and ground state.", "The magnetic order is undecided, since no order with opposed spins was tried. DFT often gives a metal weak moments that the real one lacks, so this one's may not be real."]}, "run_times": {"this_property": ["Our DFT code, r²SCAN single point with electric field gradients, 2 runs (18 atoms, spin-polarised): 4.3 min (120 k-points) and 4.5 min (240 k-points) on 16 vCPUs (AMD EPYC)."]}}